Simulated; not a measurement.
{"formula": "Ba2NbOS3", "space_group": "Immm", "property": "Bader charges", "method": {"name": "r²SCAN, with Bader's analysis of the density", "program": "our DFT code", "known_error": "In our tests on over 100 crystals, our DFT code's and VASP's mean charges of an element differed by 0.01 e in the median, and by about 0.3 e at most, in perchlorates, where our DFT code's match a calculation with all the electrons."}, "notes": ["Sites are numbered by element in the order of the structure's list, and are given only where an element's atoms differ by 0.05 e or more.", "A Bader charge is not an oxidation state: in a salt it's usually smaller, and in an alloy it also counts how the atoms share the space.", "Our own script averages the atoms' charges, and gives any maximum of the density on a bond between two like atoms of a non-metal or metalloid to those atoms.", "Electrons between the atoms, as in an electride, count as an atom's unless the density has a maximum there."], "caution": "The crystal's structure or ground state is in some doubt; see the notes after the results.", "structure": {"cell": {"a": 4.045, "b": 4.954, "c": 16.284}, "sites": [["Ba", "4i", 0, 0, 0.3537], ["Nb", "2a", 0, 0, 0], ["O", "2b", 0, 0.5, 0.5], ["S", "2d", 0.5, 0, 0.5], ["S", "4i", 0, 0, 0.1588]], "relaxed_in": "r²SCAN", "starting_structure": "a calculated one from the Alexandria database"}, "values": {"mean_charges_e": {"Ba": 1.48, "Nb": 2.14, "O": -1.23, "S": -1.29}, "charges_of_unlike_sites_e": {"S1": -1.22, "S2": -1.32}, "mean_basin_volumes_Å3": {"Ba": 25.4, "Nb": 12.1, "O": 14.4, "S": 28.6}}, "ground_state": {"method": "r²SCAN", "program": "our DFT code", "energy_above_hull_meV_per_atom": 56, "magnetic_order": "antiferromagnetic"}, "notes_on_the_results": {"notes": ["The remaining notes are on the crystal's structure and ground state.", "Only some starts reach its moments, and DFT often gives such a metal moments that the real one lacks, so this one's may not be real."]}, "run_times": {"this_property": ["Our DFT code, r²SCAN single point with Bader charges (14 atoms, 288 k-points, spin-polarised): 1.8 min on 16 vCPUs (Intel Xeon)."]}}